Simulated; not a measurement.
{"formula": "Hf2Ni3Rh3", "space_group": "Pmmm", "property": "surface energy and work function", "of": {"face": "(0 0 1)", "terminations": ["NiRh, with HfNi at 1.85 Å beneath it as cut", "HfNi, with 2 Rh at 1.90 Å beneath it as cut"]}, "method": {"name": "r²SCAN on a slab", "program": "dft", "known_error": "In our r²SCAN tests on four faces of Fe and Ni, work functions were 0.25 to 1.0 eV too low, and Fe's mean surface energy matched measurement; other magnets' are untested."}, "notes": ["The slab was started in the crystal's magnetic order, and no other was tried at the face.", "The surface stress is rough: in our test on one face of a metal, it went from 0.8 to 1.9 N/m with the mesh and the thickness.", "The moments are sizes, for each element's outermost atoms, however deep those lie. Each is within a sphere whose radius is about 0.4 of its atom's shortest bond, so a change in that bond at the face changes the value by that alone.", "The cut breaks 13.4 Hf–Ni (2.69 Å), 13.4 Hf–Rh (2.67 Å), 13.4 Ni–Ni (2.65 Å) and 13.4 Ni–Rh (2.67 Å) bonds per nm², for the two new faces together.", "The slab's two sides differ, so its energy and stress are their means, and any pair of numbers is in the order of the terminations.", "The slab is bare and stoichiometric. A learned potential (PET-OMat) chose its cut and starting positions, from which r²SCAN relaxed it, with its middle held. A reconstruction may have been missed, and no other thickness was tried.", "The values leave out spin–orbit coupling.", "The remaining notes are on the crystal's structure and ground state.", "r²SCAN can give a metal moments that are too large, or that the real one lacks, and can choose the wrong order."], "structure": {"cell": {"a": 3.839, "b": 3.883, "c": 7.484}, "sites": [["Hf", "2q", 0, 0, 0.2489], ["Ni", "1e", 0, 0.5, 0], ["Ni", "2t", 0.5, 0.5, 0.2446], ["Rh", "1b", 0.5, 0, 0], ["Rh", "1d", 0.5, 0, 0.5], ["Rh", "1g", 0, 0.5, 0.5]], "relaxed_in": "r²SCAN", "starting_structure": "a calculated one, made by putting other elements into a structure from the Materials Project or the Crystallography Open Database and relaxing it with the learned potential PET-OMat", "slab": {"atoms": 16, "thickness_A": 15.0, "surface_cell": {"a": 3.84, "b": 3.88, "gamma": 90.0}}}, "values": {"mean_surface_energy_J_per_m2": 2.57, "work_function_eV": [4.55, 4.15], "mean_tensile_surface_stress_averaged_over_directions_N_per_m": 1.6, "outer_atoms_move_out_from_slab_middle_A": [{"Ni": -0.11, "Rh": -0.03}, {"Hf": -0.04, "Ni": -0.17}], "moment_within_spheres_of_topmost_atoms_μB": [{"Ni": 0.64}, {"Ni": 0.14}], "their_moment_within_spheres_in_the_crystal_μB": [{"Ni": 0.48}, {"Ni": 0.55}]}, "ground_state": {"method": "r²SCAN", "program": "dft", "energy_above_hull_meV_per_atom": 0, "magnetic_order": "ferromagnetic"}, "notes_on_the_results": {"notes": ["Another cut of this face gives 2.63 J/m², as the mean of its two sides."]}, "run_times": {"this_property": ["The learned potential PET-OMat, first guess at the structure, which DFT may not use (8 atoms): 11 s on 4 vCPUs (AMD EPYC).", "The learned potential PET-OMat, screening and relaxations of candidate slabs, 3 runs (at most 96 atoms): from 16 s (1 face) to 77 s (12 faces) on 16 vCPUs, summing to 2.1 min.", "r²SCAN relaxation in a fixed cell, 4 runs (spin-polarised, cell with vacuum): from 58 s (16 atoms, 100 k-points, 4 steps) to 95 s (40 atoms, 28 k-points, 4 steps) on 16 vCPUs, summing to 5.1 min.", "r²SCAN single point, 7 runs (spin-polarised): from 21 s (8 atoms, 1,890 k-points) to 4.8 min (40 atoms, 60 k-points, cell with vacuum) on 16 vCPUs, summing to 10 min.", "Together these used 4.6 vCPU-hours.", "These runs were for 4 cuts of its faces together."]}}